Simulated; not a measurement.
{"formula": "TiCoNiPt", "space_group": "Pmmm", "property": "electric field gradients and quadrupole couplings", "method": {"name": "r²SCAN", "program": "our DFT code", "known_error": "These runs use our DFT code's usual PAW data, as the ground state did."}, "notes": ["The gradients are for atoms at rest. Vzz is the tensor's principal value of largest size. A coupling is the size of eQVzz/h, for the isotope's tabulated quadrupole moment Q (Stone, IAEA, INDC(NDS)-0833, 2021).", "Spin–orbit coupling is left out, which can move the gradients at and beside Pt. In our tests it moved some heavy elements' by next to nothing, and Bi's in Bi₂Se₃ by over half.", "We haven't compared a gradient at Pt with measurement, so the known error doesn't cover it.", "The gradients are those of the magnetic state, whose order, uneven filling of the orbitals or slight distortion can give a site a gradient or an asymmetry that the structure's symmetry forbids. Where it makes a site's atoms differ, the largest is given. An NQR line leaves out the hyperfine field of that order, which would split it.", "The remaining notes are on the crystal's structure and ground state.", "r²SCAN puts the magnetic metals Cr, Fe and Co too low in energy beside many of their compounds, so one that has been made can seem unstable, most of all where that element is among its competing phases.", "r²SCAN can give a metal moments that are too large, or that the real one lacks, and can choose the wrong order."], "caution": "Some of these results are doubtful; see the notes after them.", "values": {"sites": {"Ti": {"Vzz_1e21_V_per_m2": 1.15, "asymmetry": 0.03, "isotope": "49Ti", "quadrupole_coupling_size_MHz": 6.89, "highest_NQR_line_MHz": 1.48}, "Co": {"Vzz_1e21_V_per_m2": 2.9, "asymmetry": 0.61, "isotope": "59Co", "quadrupole_coupling_size_MHz": 29.5, "highest_NQR_line_MHz": 6.07}, "Ni": {"Vzz_1e21_V_per_m2": -0.2, "asymmetry": 0.0, "isotope": "61Ni", "quadrupole_coupling_size_MHz": 0.802, "highest_NQR_line_MHz": 0.401}, "Pt": {"Vzz_1e21_V_per_m2": 7.47, "asymmetry": 0.98}}}, "structure": {"cell": {"a": 3.664, "b": 3.669, "c": 3.782}, "sites": [["Ti", "1a", 0, 0, 0], ["Co", "1f", 0.5, 0.5, 0], ["Ni", "1d", 0.5, 0, 0.5], ["Pt", "1g", 0, 0.5, 0.5]], "relaxed_in": "r²SCAN", "starting_structure": "a calculated one from the Alexandria database"}, "ground_state": {"method": "r²SCAN", "program": "our DFT code", "energy_above_hull_meV_per_atom": 12, "magnetic_order": "ferromagnetic"}, "notes_on_the_results": {"notes": ["By Löwdin's projections in our DFT code, Pt's d orbitals hold 8.95 electrons, and dxy + dx²−y² − (dxz + dyz)/2 − dz² is +0.02, with z along the axis of Vzz. These counts move charge from anions to cations, so they compare only between sites with like neighbours, and to about 0.03 electron. A positive imbalance makes Vzz more positive, but uneven p orbitals, which aren't counted, often outweigh it.", "The gradient at Pt is what is left of large parts that cancel.", "The gradient at Ni is less sure than the known error says. In our repeats of gradients over 0.3 × 10²¹ V/m² that passed our other checks, our DFT code's and VASP's sizes differed by over a quarter at 17 of 48 sites of Ni, against 4% of the sites of most other elements.", "At Ti, Co and Ni, a coarser mesh of k-points may change the gradient by up to a quarter, or by 0.04 × 10²¹ V/m² where it is small.", "Where the asymmetry is near 1, Vzz's sign and axis say little."]}, "run_times": {"this_property": ["Our DFT code, r²SCAN single point with electric field gradients (4 atoms, 19,404 k-points, spin-polarised): 2.4 min on 16 vCPUs (Intel Xeon).", "Our DFT code, r²SCAN single point with electric field gradients on a coarser k-mesh as a check (4 atoms, 7,260 k-points, spin-polarised): 80 s on 16 vCPUs (Intel Xeon).", "Our DFT code, r²SCAN single point (4 atoms, 4,056 k-points, spin-polarised): 61 s on 16 vCPUs (AMD EPYC).", "Together these used 77 vCPU-minutes."]}}